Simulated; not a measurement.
{"formula": "Sc2PtSi", "space_group": "Amm2", "property": "orbital make-up of the electronic states", "method": {"name": "r²SCAN, with Löwdin's projections of the states", "program": "our DFT code", "known_error": "In our tests on 61 crystals, our DFT code and VASP agreed within 0.05 eV on a centre and 1 point on a share nine times in ten, but another choice of orbitals often changes a share by 10 to 60% of itself, and typically moves a centre by 0.1 eV, or by 0.3 for an early metal's d and 0.7 for a metal's p."}, "notes": ["Our DFT code projects the states on free atoms' orbitals, made orthogonal by Löwdin's method, and our own script averages over energy, so counts and shares are approximate.", "A shell's centre is the mean energy of the middle 80% of its filled states, over all its element's atoms, and its marks are the means around their 10% and 90% points. Its count includes its share of the bonds, so a formally empty shell has one too.", "Energies are from the Fermi level, and states are counted down to −12 eV, or −17 for Sc 3d and Si 3p. A shell may have gaps between its marks, so its centre is a mean and needn't be a level. Weight in a distant band can pull a mark far out, and the centre too.", "Densities of states are of both spins, and are converged to about 5%, except beside narrow peaks and in dips. Those at the Fermi level are averaged over about 0.1 eV, so beside a steep edge they take in its tail.", "The rest of the states lies in shells that aren't named, such as most elements' outer s, or in no orbital, as between the atoms. Most metals' empty p shells aren't projected on, so their neighbours' counts and shares take in part of that weight.", "The d shell of Sc is wide enough to take in part of the neighbours' states, so its weight in the filled states and at the Fermi level can be too high.", "These states are calculated without spin–orbit coupling, which would split Pt 5d."], "values": {"filled_shells": {"Sc 3d": {"electrons_per_atom": 1.8, "centre_eV": -2.19, "lower_mark_eV": -5.4, "upper_mark_eV": -0.3}, "Pt 5d": {"electrons_per_atom": 9.0, "centre_eV": -3.83, "lower_mark_eV": -4.8, "upper_mark_eV": -2.3}, "Si 3p": {"electrons_per_atom": 3.3, "centre_eV": -2.75, "lower_mark_eV": -5.3, "upper_mark_eV": -0.6}}, "states_at_the_fermi_level_per_eV_per_atom": 0.45, "mean_states_per_eV_per_atom_in_ranges_from_the_fermi_level": {"−1.5 to 0 eV": 0.62, "−0.3 to 0 eV": 0.5, "0 to 0.3 eV": 0.45, "0 to 1.5 eV": 0.72}, "shares_at_the_fermi_level_percent": {"Sc 3d": 54, "Si 3p": 21, "Pt 5d": 8, "the rest": 17}, "states_at_the_fermi_level_per_eV_per_atom_of_its_element": {"Sc 3d": 0.49, "Pt 5d": 0.14, "Si 3p": 0.39}}, "structure": {"cell": {"a": 4.117, "b": 3.558, "c": 10.15}, "sites": [["Sc", "2a", 0, 0, 0], ["Sc", "2b", 0.5, 0, 0.2893], ["Pt", "2a", 0, 0, 0.723], ["Si", "2b", 0.5, 0, 0.5676]], "relaxed_in": "r²SCAN", "starting_structure": "a calculated one from the Alexandria database"}, "ground_state": {"method": "r²SCAN", "program": "our DFT code", "energy_above_hull_meV_per_atom": 12, "magnetic_order": "none"}, "notes_on_the_results": {"notes": ["Within 1.5 eV of the Fermi level the density of states, per eV and atom and averaged over about 0.1 eV, is highest (1.26) at +1.05 eV. Within 1.5 eV of the Fermi level it is lowest (0.37) at +0.45 eV."]}, "run_times": {"this_property": ["Our DFT code, r²SCAN single point with density of states (4 atoms, 1,089 k-points, 6,400-point k-mesh for the density of states): 21 s on 16 vCPUs (AMD EPYC)."]}}